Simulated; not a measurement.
{"formula": "C13H12N2O4", "space_group": "P2_1", "property": "electric field gradients and quadrupole couplings", "method": {"name": "r²SCAN+rVV10", "program": "dft", "known_error": "In our tests on 74 crystals, 83 quadrupole couplings of various elements lay typically 10% from the measured ones, and within 25% four times in five, though small ones can be far off."}, "notes": ["The gradients are for atoms at rest. Vzz is the tensor's principal value of largest size. A coupling is the size of eQVzz/h, for the isotope's tabulated quadrupole moment Q (Stone, IAEA, INDC(NDS)-0833, 2021). A site's number counts its element's sites in the structure's order.", "Our tests had no ²H, and no ¹⁴N in a molecule. Where water or a CH₃, NH₃ or NH₄ group turns, a measured coupling is an average, and can be far smaller.", "The remaining notes are on the crystal's structure and ground state.", "In a crystal of molecules, the gap in r²SCAN+rVV10 was typically 35 to 45% narrower than by G₀W₀ in our tests."], "caution": "The crystal's structure or ground state is in some doubt; see the notes after the results.", "structure": {"cell": {"a": 3.732, "b": 7.327, "c": 20.554, "beta": 92.45}, "sites": [["C", "2a", 0.0102, 0, 0.4025], ["C", "2a", 0.0633, 0.8641, 0.1681], ["C", "2a", 0.0872, 0.5926, 0.6544], ["C", "2a", 0.0714, 0.1072, 0.0906], ["C", "2a", 0.1125, 0.8625, 0.2849], ["C", "2a", 0.1195, 0.5002, 0.9551], ["C", "2a", 0.13, 0.2543, 0.8768], ["C", "2a", 0.166, 0.8299, 0.3935], ["C", "2a", 0.1645, 0.0398, 0.1521], ["C", "2a", 0.2204, 0.3258, 0.9385], ["C", "2a", 0.2367, 0.0681, 0.8609], ["C", "2a", 0.2834, 0.8624, 0.708], ["C", "2a", 0.4244, 0.558, 0.4364], ["H", "2a", 0.0275, 0.5583, 0.55], ["H", "2a", 0.0219, 0.8946, 0.7266], ["H", "2a", 0.1877, 0.5521, 1.0034], ["H", "2a", 0.1561, 0.2438, 0.0785], ["H", "2a", 0.1107, 0.0105, 0.816], ["H", "2a", 0.2365, 0.4668, 0.4105], ["H", "2a", 0.3226, 0.1209, 0.1865], ["H", "2a", 0.3717, 0.2401, 0.9727], ["H", "2a", 0.3361, 0.0723, 0.5914], ["H", "2a", 0.42, 0.987, 0.6944], ["H", "2a", 0.4923, 0.5048, 0.4846], ["H", "2a", 0.4412, 0.7867, 0.7447], ["O", "2a", 0.1692, 0.7824, 0.2269], ["O", "2a", 0.2364, 0.7573, 0.6491], ["O", "2a", 0.2638, 0.7336, 0.4467], ["O", "2a", 0.4497, -0.0221, 0.894], ["N", "2a", 0.0397, 0.5251, 0.7138], ["N", "2a", 0.2213, 0.759, 0.335]], "relaxed_in": "r²SCAN+rVV10", "starting_structure": "a measured one from the Crystallography Open Database"}, "values": {"sites": {"C1": {"Vzz_1e21_V_per_m2": 0.35, "asymmetry": 0.42}, "C2": {"Vzz_1e21_V_per_m2": -3.93, "asymmetry": 0.6}, "C3": {"Vzz_1e21_V_per_m2": -3.02, "asymmetry": 0.47}, "C4": {"Vzz_1e21_V_per_m2": 3.78, "asymmetry": 0.13}, "C5": {"Vzz_1e21_V_per_m2": -2.3, "asymmetry": 0.33}, "C6": {"Vzz_1e21_V_per_m2": 2.98, "asymmetry": 0.03}, "C7": {"Vzz_1e21_V_per_m2": 1.88, "asymmetry": 0.37}, "C8": {"Vzz_1e21_V_per_m2": -3.02, "asymmetry": 0.45}, "C9": {"Vzz_1e21_V_per_m2": 2.48, "asymmetry": 0.29}, "C10": {"Vzz_1e21_V_per_m2": 3.4, "asymmetry": 0.2}, "C11": {"Vzz_1e21_V_per_m2": 5.05, "asymmetry": 0.21}, "C12": {"Vzz_1e21_V_per_m2": 5.05, "asymmetry": 0.13}, "C13": {"Vzz_1e21_V_per_m2": 5.0, "asymmetry": 0.06}, "H1": {"Vzz_1e21_V_per_m2": 2.96, "asymmetry": 0.08, "isotope": "2H", "quadrupole_coupling_size_MHz": 0.204, "highest_NQR_line_MHz": 0.157}, "H2": {"Vzz_1e21_V_per_m2": 2.76, "asymmetry": 0.12, "isotope": "2H", "quadrupole_coupling_size_MHz": 0.191, "highest_NQR_line_MHz": 0.149}, "H3": {"Vzz_1e21_V_per_m2": 2.83, "asymmetry": 0.05, "isotope": "2H", "quadrupole_coupling_size_MHz": 0.195, "highest_NQR_line_MHz": 0.149}, "H4": {"Vzz_1e21_V_per_m2": 2.83, "asymmetry": 0.05, "isotope": "2H", "quadrupole_coupling_size_MHz": 0.195, "highest_NQR_line_MHz": 0.149}, "H5": {"Vzz_1e21_V_per_m2": 2.57, "asymmetry": 0.03, "isotope": "2H", "quadrupole_coupling_size_MHz": 0.178, "highest_NQR_line_MHz": 0.135}, "H6": {"Vzz_1e21_V_per_m2": 2.7, "asymmetry": 0.09, "isotope": "2H", "quadrupole_coupling_size_MHz": 0.187, "highest_NQR_line_MHz": 0.144}, "H7": {"Vzz_1e21_V_per_m2": 2.98, "asymmetry": 0.07, "isotope": "2H", "quadrupole_coupling_size_MHz": 0.206, "highest_NQR_line_MHz": 0.158}, "H8": {"Vzz_1e21_V_per_m2": 2.87, "asymmetry": 0.04, "isotope": "2H", "quadrupole_coupling_size_MHz": 0.198, "highest_NQR_line_MHz": 0.151}, "H9": {"Vzz_1e21_V_per_m2": 2.81, "asymmetry": 0.08, "isotope": "2H", "quadrupole_coupling_size_MHz": 0.194, "highest_NQR_line_MHz": 0.15}, "H10": {"Vzz_1e21_V_per_m2": 2.63, "asymmetry": 0.1, "isotope": "2H", "quadrupole_coupling_size_MHz": 0.182, "highest_NQR_line_MHz": 0.141}, "H11": {"Vzz_1e21_V_per_m2": 2.78, "asymmetry": 0.08, "isotope": "2H", "quadrupole_coupling_size_MHz": 0.192, "highest_NQR_line_MHz": 0.148}, "H12": {"Vzz_1e21_V_per_m2": 2.79, "asymmetry": 0.09, "isotope": "2H", "quadrupole_coupling_size_MHz": 0.193, "highest_NQR_line_MHz": 0.149}, "O1": {"Vzz_1e21_V_per_m2": 17.3, "asymmetry": 0.52, "isotope": "17O", "quadrupole_coupling_size_MHz": 10.7, "highest_NQR_line_MHz": 3.07}, "O2": {"Vzz_1e21_V_per_m2": 16.7, "asymmetry": 0.56, "isotope": "17O", "quadrupole_coupling_size_MHz": 10.4, "highest_NQR_line_MHz": 2.95}, "O3": {"Vzz_1e21_V_per_m2": 16.8, "asymmetry": 0.55, "isotope": "17O", "quadrupole_coupling_size_MHz": 10.4, "highest_NQR_line_MHz": 2.96}, "O4": {"Vzz_1e21_V_per_m2": -18.3, "asymmetry": 0.33, "isotope": "17O", "quadrupole_coupling_size_MHz": 11.3, "highest_NQR_line_MHz": 3.33}, "N1": {"Vzz_1e21_V_per_m2": -7.55, "asymmetry": 0.43, "Vzz_axis": "at 58° to its shortest bond (to C)", "isotope": "14N", "quadrupole_coupling_size_MHz": 3.73, "highest_NQR_line_MHz": 3.2}, "N2": {"Vzz_1e21_V_per_m2": -7.18, "asymmetry": 0.46, "Vzz_axis": "at 58° to its shortest bond (to C)", "isotope": "14N", "quadrupole_coupling_size_MHz": 3.55, "highest_NQR_line_MHz": 3.07}}}, "ground_state": {"method": "r²SCAN+rVV10", "program": "dft", "energy_above_hull_meV_per_atom": 267, "magnetic_order": "none"}, "notes_on_the_results": {"notes": ["By Löwdin's projections, N1's p orbital along the axis of Vzz holds 1.58 electrons, and the two across it 1.22 each on average; N2's p orbital along the axis of Vzz holds 1.58 electrons, and the two across it 1.21 each on average. These counts move charge from anions to cations, so they compare only between sites with like neighbours, and to about 0.03 electron. In our tests such counts followed large changes of a gradient, but not always those of about 10%.", "The remaining notes are on the crystal's structure and ground state.", "Its volume ends 8% smaller and its cell's a ends 7% shorter than in the measured structure from which it began. The calculation leaves out thermal and zero-point expansion."]}, "run_times": {"this_property": ["r²SCAN+rVV10 single point with electric field gradients (62 atoms, 72 k-points): 25 s on 16 vCPUs (AMD EPYC).", "r²SCAN+rVV10 single point (62 atoms, 72 k-points): 80 s on 16 vCPUs (AMD EPYC).", "Together these used 28 vCPU-minutes."]}}